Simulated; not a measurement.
{"formula": "MnThTe3", "space_group": "Cmcm", "property": "electric field gradients and quadrupole couplings", "method": {"name": "r²SCAN+rVV10", "program": "dft", "known_error": "In our tests on 74 crystals, none a known magnet or with a U, 83 quadrupole couplings lay typically 10% from the measured ones, but small ones can be far off, and in four salts with nearly degenerate d orbitals Fe's Mössbauer splittings were mostly 1.6 to 3 times too large."}, "notes": ["The gradients are for atoms at rest. Vzz is the tensor's principal value of largest size. A coupling is the size of eQVzz/h, for the isotope's tabulated quadrupole moment Q (Stone, IAEA, INDC(NDS)-0833, 2021). A site's number counts its element's sites in the structure's order.", "Spin–orbit coupling is left out, which can move the gradients at and beside Th and Te. In our tests it moved some heavy elements' by next to nothing, and Bi's in Bi₂Se₃ by over half.", "We haven't compared a gradient at Th with measurement, so the known error doesn't cover it.", "The gradients are those of the magnetic state, whose order, uneven filling of the orbitals or slight distortion can give a site a gradient or an asymmetry that the structure's symmetry forbids. Where it makes a site's atoms differ, the largest is given. An NQR line leaves out the hyperfine field of that order, which would split it.", "The remaining notes are on the crystal's structure and ground state.", "Without a U, the gap in r²SCAN+rVV10 of a compound with moments on an open d shell can be several times too narrow.", "With spin–orbit coupling a gap in r²SCAN+rVV10 is usually too narrow, so it needn't be nearer the real one than the gap without.", "r²SCAN+rVV10 can choose the wrong magnetic order, or give one to a crystal that really has none."], "caution": "The crystal's structure or ground state is in some doubt; see the notes after the results.", "values": {"sites": {"Mn": {"Vzz_1e21_V_per_m2": -4.52, "asymmetry": 0.06, "Vzz_axis": "towards a neighbouring Te", "isotope": "55Mn", "quadrupole_coupling_size_MHz": 36.1, "highest_NQR_line_MHz": 10.8}, "Th": {"Vzz_1e21_V_per_m2": -13.6, "asymmetry": 0.71, "isotope": "229Th", "quadrupole_coupling_size_MHz": 1024, "highest_NQR_line_MHz": 284}, "Te1": {"Vzz_1e21_V_per_m2": -5.95, "asymmetry": 0.41}, "Te2": {"Vzz_1e21_V_per_m2": -5.86, "asymmetry": 0.17}}}, "structure": {"cell": {"a": 4.295, "b": 13.674, "c": 10.011}, "sites": [["Mn", "4a", 0, 0, 0], ["Th", "4c", 0, 0.2484, 0.25], ["Te", "4c", 0, 0.9187, 0.25], ["Te", "8f", 0, 0.3565, 0.5557]], "relaxed_in": "r²SCAN+rVV10", "starting_structure": "a guess, made by putting other elements into another crystal's structure, and relaxing or resizing it with learned potentials"}, "ground_state": {"method": "r²SCAN+rVV10", "program": "dft", "energy_above_hull_meV_per_atom": 0, "magnetic_order": "antiferromagnetic"}, "notes_on_the_results": {"notes": ["Among the atoms of Mn, Vzz lies along 2 different directions.", "By Löwdin's projections, Mn's d orbitals hold 5.40 electrons, and dxy + dx²−y² − (dxz + dyz)/2 − dz² is −0.05, with z along the axis of Vzz. These counts move charge from anions to cations, so they compare only between sites with like neighbours, and to about 0.03 electron. A positive imbalance makes Vzz more positive, but uneven p orbitals, which aren't counted, often outweigh it.", "The remaining notes are on the crystal's structure and ground state.", "The ground state's band edges weren't searched for again with spin–orbit coupling, so its gap with that may be too wide."]}, "run_times": {"this_property": ["r²SCAN+rVV10 single point with electric field gradients (20 atoms, 144 k-points, spin-polarised): 1.7 min on 16 vCPUs (Intel Xeon).", "r²SCAN+rVV10 single point (20 atoms, 144 k-points, spin-polarised): 89 s on 16 vCPUs (Intel Xeon).", "Together these used 51 vCPU-minutes."]}}